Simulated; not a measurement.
{"formula": "Ra2LuAsO6", "space_group": "Fm-3m", "property": "spin–orbit splittings at the band edges", "method": {"name": "r²SCAN with spin–orbit coupling", "program": "dft", "known_error": "In our tests on 11 semiconductors with no atom heavier than tellurium, r²SCAN's split-off energies were typically 5% under the measured ones (in Carrier and Wei, arXiv:cond-mat/0403409), while its gaps are usually too narrow, and its spin splittings have had only one test against measurement (Sakano et al., arXiv:1205.3005)."}, "notes": ["The bands, and so the gap, were made self-consistent with spin–orbit coupling, with no atom moved.", "The crystal has an inversion, which with time reversal keeps every level twofold, so no band's spins are split.", "The ground state's gap with the coupling is from another run, whose band edges were sought in another way.", "r²SCAN puts lutetium's filled 4f level too high, so it may form the valence top here or mix into it, where a real crystal's doesn't.", "Coordinates of k are in the reciprocal axes of the conventional cell.", "The remaining notes are on the crystal's structure and ground state.", "Nearly all the compounds of Ra from which the hull is built are copies of like elements' compounds, so a missing competing phase is likelier than usual.", "The gap in r²SCAN is typically 20 to 30% too narrow, by our tests."], "structure": {"cell": {"a": 8.244}, "sites": [["Ra", "8c", 0.25, 0.25, 0.25], ["Lu", "4a", 0, 0, 0], ["As", "4b", 0.5, 0.5, 0.5], ["O", "24e", 0.2713, 0, 0]], "relaxed_in": "r²SCAN", "starting_structure": "a guess, made by putting other elements into a known structure and scaling its cell"}, "values": {"r²SCAN_gap_without_the_coupling_eV": 3.39, "r²SCAN_gap_with_the_coupling_eV": 3.34, "valence_top_at": "near k = (0.12, 0.12, 0.12)", "conduction_bottom_at": "Γ", "valence_spin_splitting_meV": 0, "valence_spin_splitting_coefficient_α_eV_Å": 0, "conduction_spin_splitting_meV": 0, "conduction_spin_splitting_coefficient_α_eV_Å": 0}, "ground_state": {"method": "r²SCAN", "program": "dft", "energy_above_hull_meV_per_atom": 110, "magnetic_order": "none"}, "notes_on_the_results": {"notes": ["Without the coupling, the valence edge at Γ is a threefold level. With it, the second pair of levels there lies under 1 meV lower than the first, and the third 11 meV lower. The closest fit to one threefold level has a split-off energy of 11 meV. That doesn't count as a value, since without the coupling another level lies only 164 meV beyond it, and may be among those pairs.", "Without the coupling, the conduction edge isn't a threefold level that lies clear of the other bands, so it gets no split-off energy."]}, "run_times": {"this_property": ["r²SCAN+SOC single point with band energies (10 atoms, 4×4×4 k-mesh, with a search for the band edges over many further k-points): 42 s on 16 vCPUs (Intel Xeon)."]}}